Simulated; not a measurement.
{"property": "binding of a point defect to a dislocation", "host": "SiC", "host_structure": "4H", "dislocation": "basal 90° Shockley partial", "burgers_vector": "1/3⟨1-100⟩, 1.78 Å long", "line": "⟨11-20⟩", "glide_plane": "(0001)", "core": "C core", "form": "glide set, with the single-period reconstruction, which in r²SCAN lies 0.08 eV/Å above the lowest form found", "defect": "interstitial O", "series": ["Interstitials at the basal 90° Shockley partial (C core; single period) in 4H-SiC, by defect", "Interstitial O at the dislocations of 4H-SiC, by dislocation"], "definition": "The defect's energy in the perfect crystal less that at its best place found at the core, each over the same cell without it, so that a positive value means attraction. The defect is defined by the atoms added and removed, and may take any shape. The main value has the Fermi level at the middle of each method's own gap, and on each side the charge that HSE06 makes stable there, among those found. The cores' own bands keep their filling.", "cell": "A periodic cell of 896 atoms, 12.3 Å long along the line, has two straight dislocations of opposite sign, joined by a ribbon of single Shockley stacking fault. Each lies 19 Å from the nearest other, and the cell was strained to cancel its mean stress, except along the line. The two cores are chemically unlike. One dislocation takes the defect.", "method": "Plane-wave PAW DFT in our DFT code, at 0 K, with no vibrations or spin–orbit coupling. Every run has a cutoff of 330 eV (the middle of its fade, and below the program's default for many elements) and Gaussian smearing of 0.01 eV. r²SCAN relaxed the structures, at its own lattice. The values in HSE06 and a dielectric-dependent r²SCAN hybrid (15.1% exact exchange, which is 1/ε∞ in r²SCAN) are single points on those. Each supercell's energy follows our DFT code's search for lower electronic states, magnetic ones included. The reference is a perfect supercell of 896 atoms with the same length along the line. Forces are under 0.02 eV/Å, at the k-point (¼, ¼, ¼). Charged cells have Kumagai and Oba's correction, with r²SCAN's static permittivity (a mean of 10.0), and the two cells are aligned by the potential at the atoms farthest from the cores. A charge counts only where our own test finds its carriers bound to the defect, and not spread through the cell or along a core. A carrier that only a hybrid's own relaxation would trap is missed.", "search": "At the core the learned potential PET-MAD made 96 relaxations, from unlike hollows and other places and from random leaps. At each charge of the main search another learned potential relaxed 76 starts. In 96 more in all, the interstitial had changed places with a near atom. DFT relaxed 6 structures: the lowest of those, and at other charges its own lowest and some with a bond opened. The perfect crystal was searched likewise, with 17 in DFT.", "known_errors": "This kind of calculation missed its small check against measurements. In Si, r²SCAN binds neutral O 44% and neutral B 90% more strongly than measured, and neutral Au 53% more weakly, though measurements average over sites. A weaker check of sites, mostly against images of nitride alloys, passed with 9 of 10: in eight cases in GaN, AlN and diamond (four from one experiment) r²SCAN puts the solute on the observed side of the core, as its size alone would, and in GaN it picks the dislocation that gathers more Al, but not the one that gathers more Mg. Binding energies in other hosts, and the charge levels, are unchecked. In 15 repeats, a cell with 1.8 times the atoms changed r²SCAN's binding by 0.025 eV (3%) on average, and by up to 0.08 eV (20%) for a charged dopant in GaAs. In 5, a longer line changed it by 0.016 eV (1%) on average. In 29 random cases, two searches from different seeds, one twice as wide and neither with exchanges of atoms, gave main values within 0.05 eV in 25. For a vacancy and an interstitial in SiC they differed by 0.6 and 0.7 eV (19 and 66%). In 6 cases the energy at some charge differed by over 0.1 eV, so the other charges and the levels are less sure. On 67 bindings in 14 semiconductors, r²SCAN in VASP differed by 0.024 eV (2%) on average, and at most by 0.18 eV (43%), for Cu in InP. That leaves out five in which VASP ended in another spin state, and those in which it gave no value. In 58 tests of r²SCAN, PBEsol and RPBE on small cells, these settings gave forces within 0.5% of those at 600 eV with the default cores.", "doubts": ["Some of these results are doubtful; see the notes after them."], "charge": {"at_the_core": 1, "in_the_perfect_crystal": 0}, "binding_energy_eV": {"r²SCAN": 4.94, "HSE06": 4.93, "dielectric-dependent r²SCAN hybrid": 5.09}, "agreement": "All find attraction. They span 0.16 eV, or 3% of their mean size.", "by_charge": {"+2": {"r²SCAN at the core": "3 Si at 1.75–1.84 Å, 0.0 μB", "r²SCAN in the perfect crystal": "leaves holes in a band"}, "+1": {"r²SCAN at the core": "3 Si at 1.74–1.84 Å, 1.0 μB", "r²SCAN in the perfect crystal": "1 C + 2 Si at 1.39–1.77 Å, 1.0 μB", "binding_eV": {"r²SCAN": 6.13, "HSE06": 6.09}}, "0": {"r²SCAN at the core": "3 Si at 1.72–1.84 Å, 0.0 μB", "r²SCAN in the perfect crystal": "1 C + 1 Si at 1.41–1.59 Å, 0.0 μB", "binding_eV": {"r²SCAN": 4.52, "HSE06": 4.4}}, "−1": {"r²SCAN at the core": "not calculated", "r²SCAN in the perfect crystal": "3 Si + 1 C at 1.72–2.09 Å, 1.0 μB, and metastable, as freeing carriers to a band gains 0.77 eV"}, "−2": {"r²SCAN at the core": "changes the other dislocation's bonds, probably by passing carriers to it", "r²SCAN in the perfect crystal": "4 Si at 1.77–1.79 Å, 0.0 μB"}}, "charge_levels": {"about": "Transitions between the charges that count, in eV above the perfect crystal's valence edge, so with no shallow, hydrogen-like ones. HSE06 has only the charges that r²SCAN makes stable in or near its gap, at the core or in the crystal. The core's are given only within the window in which the clean core stays neutral, as judged by the clean array's bands and by opening a bond to trap two carriers.", "r²SCAN": {"crystal's_gap": 2.61, "in_the_perfect_crystal": {"+1/0": 0.11, "0/−2": 2.03}, "window": [0.51, 2.07], "at_the_core": {"+2/+1": 1.13, "+1/0": 1.72}, "binding_eV_with_the_Fermi_level_at_the_window's_ends": [6.35, 4.43]}, "HSE06": {"crystal's_gap": 3.14, "in_the_perfect_crystal": {"+1/0": 0.41, "0/−2": 2.5}, "window": [0.51, 2.61], "at_the_core": {"+2/+1": 1.55, "+1/0": 2.1}, "binding_eV_with_the_Fermi_level_at_the_window's_ends": [7.04, 4.19]}}, "structures_in_r²SCAN": {"about": "Of the main states. Atoms are given in Å from the guest, with z along the line, and at the core y normal to (0001). The crystal's nearest neighbours are 1.89 Å apart. An interstitial's clean site is the six nearest atoms of the clean cell. A Löwdin charge depends on its basis, and suits only a comparison of the two places.", "clean_core": {"period_ang": 3.08, "in_6.16_ang_of_line": {"rings_of_3_4_5_or_7_atoms": {"5": 2, "7": 6}, "atoms_without_their_four_usual_neighbours": {"C bonded to 1 C and 3 Si": 4}}, "shortest_and_longest_bonds_ang": {"Si–C": [1.82, 1.99], "C–C": [1.72, 1.72]}, "least_and_greatest_bond_angle_deg": [96, 134]}, "at_the_core": {"ang_from_the_core's_middle": 1.4, "side": "level with its middle", "clean_site's_Voronoi_volume_percent_over_the_crystal's": -1.8, "electron's_potential_energy_at_the_clean_site_over_the_far_atoms'_eV": -0.25, "nearest_atoms": "3 Si at 1.74–1.84 Å", "host_atoms_that_moved_over_0.3_bonds": 2, "Lowdin_charge_e": -0.72, "moment_added_to_the_cell_muB": 1.0, "charge_correction_eV": 0.07, "atoms": ["O 0.00 0.00 0.00", "Si -0.49 0.81 1.46", "Si -0.41 0.82 -1.50", "Si 0.10 -1.84 0.01", "C 0.91 0.00 -2.39", "C -2.26 0.24 1.47", "C -2.18 0.23 -1.62", "C 0.54 0.02 2.67", "C 2.28 0.00 -1.57", "C 2.11 0.04 1.88", "C -0.72 -2.38 -1.54", "C -0.74 -2.39 1.53", "Si 2.86 0.75 0.12", "C 1.82 -2.40 0.07", "C -0.10 2.67 1.47", "C -0.07 2.67 -1.54", "Si -3.07 0.90 -0.08", "Si -2.44 -1.67 1.51", "Si -2.42 -1.67 -1.58"]}, "in_the_perfect_crystal": {"nearest_atoms": "1 C + 1 Si at 1.41–1.59 Å", "host_atoms_that_moved_over_0.3_bonds": 0, "Lowdin_charge_e": -0.57, "moment_added_to_the_cell_muB": 0.0, "relaxation_volume_from_the_cell's_pressure_ang3": 10.0, "atoms": ["O 0.00 0.00 0.00", "C 0.30 1.28 0.51", "Si 0.24 -1.52 0.42", "Si -0.63 1.56 -1.09", "C -0.66 -1.92 -1.15", "Si 2.11 1.55 0.48", "Si -0.64 1.55 2.07", "C 0.25 0.81 -2.59", "C -2.37 0.81 -1.08", "C -0.62 -1.81 2.02", "C 2.06 -1.81 0.47", "Si -2.37 -1.11 -1.09", "Si 0.25 -1.11 -2.60", "C -2.37 0.81 2.00", "C 2.92 0.81 -1.05", "Si -2.38 -1.10 1.99", "Si 2.92 -1.10 -1.06"]}}, "notes_on_the_results": {"doubts": ["Atoms over two bonds from the defect moved by up to 0.6 Å, so the core has shifted or been rebuilt, and the value holds for one defect in each 12 Å of line."]}, "run_times": ["r²SCAN relaxation of the host alone in the dipole's cell, with a search for lower electronic states, in our DFT code (896 atoms): 529 s on 32 vCPUs (AMD EPYC).", "a search of a defect's sites and shapes, with the learned potential PET-MAD, 2 runs (896 atoms): 447 to 686 s each on 16 vCPUs (AMD EPYC).", "r²SCAN relaxation of the defect in the dipole's cell, with a search for lower electronic states, in our DFT code, 6 runs (897 atoms): 37 to 58 s each on one H100.", "relaxations with a learned potential, and not DFT, 15 runs (897 atoms): 11 to 30 s each on one shared H100.", "r²SCAN relaxation of the host after the guest has left, in the dipole's cell, with a search for lower electronic states, in our DFT code, 6 runs (896 atoms): 34 to 151 s each on one H100.", "HSE06 single point of the defect in the dipole's cell, with a search for lower electronic states, in our DFT code, 3 runs (897 atoms): 61 to 65 s each on one H100.", "HSE06 single point of the host alone in the dipole's cell, with a search for lower electronic states, in our DFT code (896 atoms): 61 s on one H200.", "r²SCAN relaxation of carriers that the clean core traps, in the dipole's cell, with a search for lower electronic states, in our DFT code, 2 runs (896 atoms): 3,020 to 3,118 s each on 32 vCPUs (AMD EPYC).", "dielectric-dependent r²SCAN hybrid single point of the defect in the dipole's cell, with a search for lower electronic states, in our DFT code (897 atoms): 85 s on one H100.", "dielectric-dependent r²SCAN hybrid single point of the host alone in the dipole's cell, with a search for lower electronic states, in our DFT code (896 atoms): 83 s on one H100.", "r²SCAN relaxation of the host alone in the perfect supercell, with a search for lower electronic states, in our DFT code (896 atoms): 455 s on 32 vCPUs (AMD EPYC).", "r²SCAN relaxation of the defect in the perfect supercell, with a search for lower electronic states, in our DFT code, 17 runs (897 atoms): 34 to 181 s each on one H100.", "HSE06 single point of the defect in the perfect supercell, with a search for lower electronic states, in our DFT code, 3 runs (897 atoms): 69 to 73 s each on one H100.", "HSE06 single point of the host alone in the perfect supercell, with a search for lower electronic states, in our DFT code (896 atoms): 61 s on one H200.", "dielectric-dependent r²SCAN hybrid single point of the defect in the perfect supercell, with a search for lower electronic states, in our DFT code (897 atoms): 88 s on one H100.", "dielectric-dependent r²SCAN hybrid single point of the host alone in the perfect supercell, with a search for lower electronic states, in our DFT code (896 atoms): 88 s on one H100."]}